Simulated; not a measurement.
{"material": "amorphous Nb₀.₉B₀.₁O₁.₇₅N₀.₄₄ on GaN", "family": "amorphous insulators on GaN and silicon carbide", "design": {"channel": "GaN", "host": "Nb", "guest": "B", "share": 0.1, "nitrogen": 0.2}, "what": "one cell of amorphous Nb₀.₉B₀.₁O₁.₇₅N₀.₄₄", "formula": "Nb29B3N14O56", "method": "Quenched from the melt with the learned potential PET-MAD, which also gave the vibrations, and relaxed with its cell in r²SCAN (our DFT code). The gap with vibrations is from one snapshot, so its difference from the gap at rest is noisy. A gap is at Γ. It passes over one filled level for every 20 anions, and up to as many empty ones that are spread over fewer than ten atoms. The optical permittivity is from r²SCAN in VASP.", "check_against_measurements": {"summary": "Barriers for holes were compared with 18 photoemission values from three groups, mostly of simple oxides on GaN. A change of insulator within one group's values was 0.63 eV off, against 1.03 eV for predicting no change, but among the metal oxides alone it was hardly better than predicting no change. Barriers for electrons failed the same check (1.6 eV off, no better than no change), and oxynitrides, the interface's own dipole and the other properties are unchecked.", "properties": {"barrier for holes": {"bar": "missed, with an error in a change of 0.63 eV, where 0.5 was allowed and predicting no change gives 1.03", "least_change_taken_as_resolved": "0.65 eV"}}, "failed": {"barrier for electrons": "an error in a change of 1.63 eV, against a bar of 0.50 and 1.60 for predicting no change"}}, "known_limit": "Against 12 measured cases on GaN and SiC, ten of this method's conduction edges were within about 0.8 eV, as often high as low. MgO's was about 3 eV too low, and that of an oxide of Al and Ti 1.5 eV too high. So a change in the barrier for electrons between insulators was no better than predicting none.", "caveats": ["By our own rule, a cell is partly crystallised if its cations' strongest Bragg peak is over half a perfect crystal's. Glassy ones have 0.15 to 0.4 of it, and some lie between.", "The hybrid's gaps of these glasses can miss those of real films by about 2 eV either way. Silica's is 9.9 eV against a measured 8.9 (Afanas'ev and Stesmans, 2000), and MgO's barriers on GaN are 2.3 eV for holes and 0.1 for electrons, against a measured 1.2 and 2.8 (Supardan and colleagues, 2019)."], "quench_ps": 14.1, "partly_crystallised": false, "gap_ev": {"r2scan": 2.829, "hse06": 3.674, "dielectric_dependent_pbe0": 4.295, "dielectric_dependent_pbe0_with_vibrations": 4.08}, "cations": {"B": {"anions_around": 3.0, "median_bond_angstrom": 1.38}, "Nb": {"anions_around": 5.31, "median_bond_angstrom": 1.957}}, "largest_force_left_ev_angstrom": 0.042, "structure_from_learned_potential": {"lattice_angstrom": [[12.084, 0.0, 0.0], [0.0, 12.084, 0.0], [0.0, 0.0, 12.084]], "sites_fractional": [["B", 0.0924, 0.2037, 0.5253], ["Nb", 0.255, 0.7293, 0.7658], ["O", 0.1883, 0.8971, 0.3562], ["O", 0.3331, 0.7825, 0.8843], ["Nb", 0.2033, 0.3575, 0.4264], ["O", 0.2318, 0.0734, 0.667], ["O", 0.4639, 0.6407, 0.2266], ["Nb", 0.9591, 0.3382, 0.9559], ["O", 0.3735, 0.2045, 0.6378], ["O", 0.5856, 0.3109, 0.6056], ["B", 0.5995, 0.4223, 0.5879], ["N", 0.2032, 0.2315, 0.5409], ["O", 0.98, 0.4896, 0.9096], ["Nb", 0.3658, 0.5569, 0.5746], ["Nb", 0.4246, 0.9045, 0.5881], ["Nb", 0.7289, 0.6392, 0.5258], ["O", 0.8976, 0.0193, 0.9925], ["O", 0.4672, 0.8309, 0.0528], ["O", 0.6916, 0.6629, 0.6692], ["N", 0.5017, 0.2285, 0.3913], ["Nb", 0.7543, 0.861, 0.3385], ["O", 0.9044, 0.8357, 0.3112], ["O", 0.447, 0.3726, 0.1866], ["O", 0.9923, 0.7595, 0.9153], ["N", 0.9283, 0.2583, 0.8169], ["O", 0.6808, 0.976, 0.4271], ["O", 0.3563, 0.9838, 0.9434], ["N", 0.5915, 0.7836, 0.8756], ["Nb", 0.7692, 0.3411, 0.2117], ["O", 0.675, 0.4601, 0.1702], ["Nb", 0.98, 0.6286, 0.8351], ["Nb", 0.5974, 0.1857, 0.0352], ["N", 0.5966, 0.0307, 0.9448], ["Nb", 0.4955, 0.9115, 0.8936], ["Nb", 0.9209, 0.1323, 0.4402], ["O", 0.269, 0.7285, 0.087], ["O", 0.1226, 0.4855, 0.4108], ["O", 0.0477, 0.7018, 0.435], ["N", 0.3697, 0.0046, 0.4796], ["Nb", 0.0533, 0.5814, 0.5362], ["Nb", 0.6489, 0.0858, 0.2972], ["O", 0.3086, 0.8143, 0.6233], ["O", 0.4992, 0.0509, 0.2798], ["O", 0.1512, 0.6361, 0.8245], ["Nb", 0.496, 0.2008, 0.5423], ["O", 0.7045, 0.4579, 0.561], ["N", 0.5683, 0.3316, 0.9863], ["O", 0.3674, 0.6223, 0.7152], ["O", 0.9874, 0.6316, 0.677], ["O", 0.6444, 0.7708, 0.2861], ["Nb", 0.9769, 0.9225, 0.9056], ["O", 0.1196, 0.9258, 0.9884], ["Nb", 0.4109, 0.2184, 0.2558], ["Nb", 0.853, 0.3999, 0.5031], ["O", 0.1472, 0.8563, 0.7587], ["O", 0.8453, 0.2571, 0.5729], ["Nb", 0.4159, 0.6942, 0.0882], ["O", 0.0444, 0.2514, 0.4284], ["N", 0.6649, 0.2138, 0.1896], ["Nb", 0.2652, 0.8914, 0.0276], ["O", 0.2843, 0.9487, 0.1618], ["O", 0.8665, 0.5698, 0.4909], ["O", 0.4693, 0.9387, 0.7407], ["O", 0.7234, 0.9779, 0.2207], ["O", 0.8502, 0.0293, 0.5464], ["O", 0.0859, 0.2923, 0.996], ["O", 0.873, 0.3412, 0.0983], ["Nb", 0.0437, 0.859, 0.4034], ["Nb", 0.3283, 0.9697, 0.3311], ["Nb", 0.5037, 0.7199, 0.3635], ["O", 0.3135, 0.4186, 0.52], ["O", 0.1967, 0.597, 0.5896], ["N", 0.9883, 0.0213, 0.7766], ["O", 0.2839, 0.3255, 0.3045], ["O", 0.4673, 0.5644, 0.0123], ["N", 0.7555, 0.0897, 0.7437], ["N", 0.0263, 0.1302, 0.5869], ["O", 0.9878, 0.025, 0.3637], ["O", 0.3897, 0.6394, 0.4493], ["O", 0.4541, 0.1697, 0.1112], ["Nb", 0.7535, 0.0366, 0.8999], ["Nb", 0.1012, 0.9788, 0.6696], ["B", 0.2672, 0.1687, 0.6175], ["O", 0.7714, 0.7794, 0.477], ["N", 0.0422, 0.8999, 0.5479], ["O", 0.4187, 0.8401, 0.3101], ["O", 0.8226, 0.6476, 0.8451], ["O", 0.6133, 0.616, 0.4271], ["N", 0.8134, 0.8847, 0.8603], ["O", 0.5673, 0.0675, 0.5829], ["Nb", 0.7213, 0.765, 0.8005], ["Nb", 0.7116, 0.0051, 0.6088], ["N", 0.8355, 0.3737, 0.3499], ["O", 0.6951, 0.8728, 0.6702], ["Nb", 0.9053, 0.1599, 0.7069], ["O", 0.5123, 0.4926, 0.5941], ["Nb", 0.5371, 0.4417, 0.0889], ["O", 0.5168, 0.8114, 0.5057], ["O", 0.2953, 0.1214, 0.2892], ["O", 0.9941, 0.43, 0.5655], ["O", 0.784, 0.1566, 0.3708], ["O", 0.7488, 0.1774, 0.9789]]}, "structure_after_r2scan": {"lattice_angstrom": [[12.086, 0.302, -0.017], [0.302, 12.23, 0.35], [-0.017, 0.35, 11.503]], "sites_fractional": [["B", 0.0999, 0.2132, 0.536], ["Nb", 0.2532, 0.687, 0.7708], ["O", 0.1793, 0.9017, 0.3236], ["O", 0.3394, 0.7265, 0.8926], ["Nb", 0.2022, 0.3729, 0.4363], ["O", 0.2348, 0.0756, 0.6823], ["O", 0.4869, 0.6463, 0.1997], ["Nb", 0.967, 0.3207, 0.9697], ["O", 0.38, 0.1988, 0.6582], ["O", 0.5947, 0.3316, 0.6141], ["B", 0.6138, 0.4398, 0.595], ["N", 0.206, 0.2464, 0.5628], ["O", 0.9712, 0.473, 0.9177], ["Nb", 0.3746, 0.5639, 0.5786], ["Nb", 0.4303, 0.8623, 0.5835], ["Nb", 0.7375, 0.6506, 0.52], ["O", 0.8886, 0.0113, 0.0038], ["O", 0.4505, 0.8423, 0.0441], ["O", 0.698, 0.6725, 0.6707], ["N", 0.4805, 0.2443, 0.4028], ["Nb", 0.7532, 0.8733, 0.3207], ["O", 0.9025, 0.8702, 0.2838], ["O", 0.4322, 0.378, 0.182], ["O", 0.9891, 0.7475, 0.9199], ["N", 0.9435, 0.2346, 0.8342], ["O", 0.6891, 0.9835, 0.4258], ["O", 0.3311, 0.9561, 0.9009], ["N", 0.5798, 0.7804, 0.8774], ["Nb", 0.7681, 0.3142, 0.2285], ["O", 0.6777, 0.4388, 0.1766], ["Nb", 0.9709, 0.618, 0.8449], ["Nb", 0.5719, 0.186, 0.0291], ["N", 0.5765, 0.0342, 0.9323], ["Nb", 0.4889, 0.917, 0.8845], ["Nb", 0.9217, 0.1675, 0.4328], ["O", 0.2788, 0.7324, 0.1039], ["O", 0.1185, 0.5041, 0.4101], ["O", 0.0363, 0.7245, 0.4311], ["N", 0.3356, 0.9546, 0.4885], ["Nb", 0.0511, 0.5976, 0.531], ["Nb", 0.6306, 0.0957, 0.3], ["O", 0.3629, 0.7305, 0.6293], ["O", 0.4799, 0.062, 0.2971], ["O", 0.1405, 0.6148, 0.8393], ["Nb", 0.5003, 0.2269, 0.5601], ["O", 0.7198, 0.4704, 0.573], ["N", 0.5512, 0.3287, 0.9687], ["O", 0.3469, 0.5541, 0.7377], ["O", 0.9739, 0.6354, 0.681], ["O", 0.6572, 0.78, 0.2651], ["Nb", 0.9659, 0.9087, 0.9195], ["O", 0.1118, 0.9046, 1.0], ["Nb", 0.3941, 0.225, 0.2573], ["Nb", 0.8683, 0.4085, 0.5134], ["O", 0.1861, 0.8338, 0.7285], ["O", 0.8563, 0.2658, 0.5883], ["Nb", 0.4201, 0.6935, 0.053], ["O", 0.0544, 0.2694, 0.4344], ["N", 0.6264, 0.2241, 0.1899], ["Nb", 0.263, 0.8885, 0.0328], ["O", 0.286, 0.9779, 0.144], ["O", 0.8735, 0.5753, 0.4772], ["O", 0.4742, 0.9339, 0.717], ["O", 0.6939, 0.9953, 0.205], ["O", 0.8518, 0.0564, 0.5413], ["O", 0.0963, 0.2811, 0.0187], ["O", 0.8689, 0.3016, 0.1094], ["Nb", 0.0403, 0.882, 0.3851], ["Nb", 0.3233, 0.9739, 0.3247], ["Nb", 0.5088, 0.7206, 0.3394], ["O", 0.3219, 0.4353, 0.5158], ["O", 0.1899, 0.6143, 0.593], ["N", 0.998, 0.995, 0.777], ["O", 0.2667, 0.333, 0.304], ["O", 0.4794, 0.5545, 0.0006], ["N", 0.7639, 0.0863, 0.7515], ["N", 0.0333, 0.1322, 0.5866], ["O", 0.9857, 0.0607, 0.354], ["O", 0.4026, 0.6469, 0.4303], ["O", 0.4259, 0.1756, 0.1059], ["Nb", 0.7414, 0.0301, 0.9107], ["Nb", 0.1188, 0.9732, 0.6682], ["B", 0.2724, 0.1723, 0.6372], ["O", 0.7837, 0.7871, 0.4662], ["N", 0.0559, 0.918, 0.5349], ["O", 0.4252, 0.8497, 0.2931], ["O", 0.8142, 0.644, 0.8677], ["O", 0.6276, 0.6228, 0.4164], ["N", 0.8037, 0.8776, 0.8799], ["O", 0.5823, 0.0939, 0.5803], ["Nb", 0.7175, 0.7646, 0.8096], ["Nb", 0.7195, 0.0137, 0.6047], ["N", 0.8575, 0.354, 0.3612], ["O", 0.7128, 0.8781, 0.6712], ["Nb", 0.9152, 0.148, 0.7163], ["O", 0.5259, 0.514, 0.5963], ["Nb", 0.5393, 0.4294, 0.0869], ["O", 0.5409, 0.8129, 0.4896], ["O", 0.2816, 0.1283, 0.3043], ["O", 0.0037, 0.4376, 0.5801], ["O", 0.7702, 0.1755, 0.3485], ["O", 0.7277, 0.1622, 0.9934]]}, "run_times": ["r²SCAN and HSE06 on the channel's crystal in our DFT code (4 atoms): 11 s on 16 vCPUs (Intel Xeon).", "melt, quench and vibrations of the glass with PET-MAD, 6 runs (102 atoms): 1,749 to 2,222 s each on 4 vCPUs (AMD EPYC).", "r²SCAN relaxation of the glass in our DFT code, 6 runs (102 atoms): 201 to 1,009 s each on 16 vCPUs (Intel Xeon).", "levels of the glass in our DFT code, once with HSE06 and twice with dielectric-dependent PBE0, 6 runs (102 atoms): 433 to 757 s each on 16 vCPUs (Intel Xeon).", "melt and quench of the insulator on the channel with PET-MAD, 10 runs (285 atoms): 523 to 1,616 s each on 16 vCPUs (AMD EPYC, Intel Xeon).", "r²SCAN relaxation of the stack in our DFT code, 10 runs (375 atoms): 685 to 2,504 s each on 16 vCPUs (Intel Xeon)."]}